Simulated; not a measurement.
{"formula": "HfOS", "space_group": "P2_13", "property": "orbital make-up of the electronic states", "method": {"name": "r²SCAN, with Löwdin's projections of the states", "program": "our DFT code", "known_error": "In our tests on 61 crystals, our DFT code and VASP agreed within 0.05 eV on a centre and 1 point on a share nine times in ten, but another choice of orbitals often changes a share by 10 to 60% of itself, and typically moves a centre by 0.1 eV, or by 0.3 for an early metal's d and 0.7 for a metal's p."}, "notes": ["Our DFT code projects the states on free atoms' orbitals, made orthogonal by Löwdin's method, and our own script averages over energy, so counts and shares are approximate.", "A shell's centre is the mean energy of the middle 80% of its filled states, over all its element's atoms, and its marks are the means around their 10% and 90% points. Its count includes its share of the bonds, so a formally empty shell has one too.", "What a shell has below the lowest energy that is counted, as in the 2s bands of N, O and F, is left out, so its count can be short.", "Energies are from the valence-band top, and states are counted down to −12 eV. A shell may have gaps between its marks, so its centre is a mean and needn't be a level. Weight in a distant band can pull a mark far out, and the centre too.", "The shares of the highest filled and the lowest empty state are means over any states that are degenerate with them. Those within 0.3 eV can differ, since a flatter band nearby can outweigh that state.", "The rest of the states lies in shells that aren't named, such as most elements' outer s, or in no orbital, as between the atoms. Most metals' empty p shells aren't projected on, so their neighbours' counts and shares take in part of that weight.", "These states are calculated without spin–orbit coupling, which would split Hf 5d.", "The remaining notes are on the crystal's structure and ground state.", "The gap in r²SCAN is typically 20 to 30% too narrow, by our tests.", "With spin–orbit coupling a gap in r²SCAN is usually too narrow, so it needn't be nearer the real one than the gap without."], "caution": "The crystal's structure or ground state is in some doubt; see the notes after the results.", "values": {"filled_shells": {"Hf 5d": {"electrons_per_atom": 2.0, "centre_eV": -3.72, "lower_mark_eV": -7.9, "upper_mark_eV": -1.1}, "O 2p": {"electrons_per_atom": 4.9, "centre_eV": -3.92, "lower_mark_eV": -5.3, "upper_mark_eV": -1.4}, "S 3p": {"electrons_per_atom": 4.7, "centre_eV": -1.79, "lower_mark_eV": -4.5, "upper_mark_eV": -0.5}}, "shares_within_0.3_eV_of_the_valence_band_top_percent": {"S 3p": 77, "O 2p": 15, "Hf 5d": 6, "the rest": 2}, "shares_within_0.3_eV_of_the_conduction_band_bottom_percent": {"Hf 5d": 84, "S 3p": 5, "O 2p": 4, "the rest": 8}, "shares_of_the_highest_filled_state_percent": {"S 3p": 79, "O 2p": 15, "Hf 5d": 4, "the rest": 2}, "shares_of_the_lowest_empty_state_percent": {"Hf 5d": 87, "S 3p": 5, "O 2p": 3, "the rest": 6}}, "structure": {"cell": {"a": 5.681}, "sites": [["Hf", "4a", 0.32, 0.32, 0.32], ["O", "4a", 0.9048, 0.9048, 0.9048], ["S", "4a", 0.5812, 0.5812, 0.5812]], "relaxed_in": "r²SCAN", "starting_structure": "a calculated one from the Materials Project"}, "ground_state": {"method": "r²SCAN", "program": "our DFT code", "energy_above_hull_meV_per_atom": 0, "magnetic_order": "none"}, "notes_on_the_results": {"notes": ["The remaining notes are on the crystal's structure and ground state.", "Learned potentials relaxed some other structures of this formula and put them higher, and DFT didn't calculate them, so one may still be lower."]}, "run_times": {"this_property": ["Our DFT code, r²SCAN single point with density of states (12 atoms, 5×5×5 k-mesh, 10×10×10 k-mesh for the density of states): 34 s on 16 vCPUs (AMD EPYC)."]}}